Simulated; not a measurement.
{"formula": "Y4ZnAl12", "space_group": "Im-3m", "property": "relaxed structure and formation energy", "method": {"name": "r²SCAN", "program": "dft", "known_error": "On alloys and other crystals with few anions or none in our tests, it missed measured formation enthalpies by 0.05 eV per atom and volumes by 1.5% on average. Its competing phases and elements may have used any of our builds. Put on one zero, their energies agreed within 0.13 meV per atom in nine of ten, but about one magnetic run in fifty ended in another state."}, "notes": ["A learned potential took the relaxation's first steps, and DFT finished it. No distortion of lower symmetry was looked for, except any that an order of spins or orbitals brings, so the crystal may be unstable against one.", "The hull is built from a list of measured and predicted phases of these elements, in the same method. Most of those were relaxed by a learned potential and then loosely by DFT, which in a few left the potential's cell as it was.", "In our tests the cohesive energies of 22 transition metals missed by 0.4 eV per atom on average, and a compound carries its elements' errors in proportion.", "The states at the Fermi level are averaged over about 0.1 eV.", "A label such as Al1 counts that element's sites, in the structure's order.", "The formation energy is relative to hcp Y (ferromagnetic in r²SCAN, unlike the real metal; the moments lower that metal by about 40 meV per Y atom), hcp Zn and fcc Al.", "Our list of phases has no other structure of this formula, so none was compared."], "structure": {"cell": {"a": 8.669}, "sites": [["Y", "8c", 0.25, 0.25, 0.25], ["Zn", "2a", 0, 0, 0], ["Al", "12d", 0.25, 0, 0.5], ["Al", "12e", 0.3041, 0, 0]], "relaxed_in": "r²SCAN", "before_relaxation": {"source": "a calculated one from the Alexandria database", "space_group": "Im-3m", "cell": {"a": 8.706}, "sites": [["Y", "8c", 0.25, 0.25, 0.25], ["Zn", "2a", 0, 0, 0], ["Al", "12d", 0.25, 0, 0.5], ["Al", "12e", 0.3017, 0, 0]]}}, "values": {"formation_energy_eV_per_atom": -0.398, "energy_above_hull_meV_per_atom": 56, "cohesive_energy_eV_per_atom": 3.99, "band_gap_eV": 0.0, "states_at_fermi_level_per_eV_per_atom": 0.38, "unenhanced_sommerfeld_coefficient_mJ_per_K2_per_mol_of_atoms": 0.9, "density_g_per_cm3": 3.8, "volume_Å3_per_atom": 19.16, "magnetic_order": "none", "dimensions_of_bonding": 3, "is_polar": false, "nearest_neighbours_Å": {"Zn–Al": 2.64, "Al–Al": 2.75, "Y–Al": 3.06}, "neighbours": {"Y": "12 Al (6 at 3.06 and 6 at 3.10 Å) [distorted cuboctahedron]", "Zn": "6 Al at 2.64 Å [octahedron]", "Al1": "8 Al (4 at 2.75 and 4 at 3.06 Å) and 4 Y at 3.06 Å [cuboctahedron]", "Al2": "1 Zn at 2.64 Å, 4 Al at 2.75 Å and 4 Y at 3.10 Å"}, "shortest_distances_of_other_pairs_Å": {"Y–Zn": 3.75}, "lowest_mixture_of_other_formulas": [{"formula": "YAl3", "space_group": "P6_3/mmc", "share_of_atoms": 0.824, "formation_energy_eV_per_atom": -0.468, "structure_is_from": "the Materials Project"}, {"formula": "YZn2Al2", "space_group": "I4/mmm", "share_of_atoms": 0.147, "formation_energy_eV_per_atom": -0.467, "structure_is_by_analogy": true}, {"formula": "Al", "share_of_atoms": 0.029}], "energy_above_that_mixture_meV_per_atom": 56}, "notes_on_the_results": {"notes": ["No lower state came from starting with parallel or opposed spins."]}, "run_times": {"relaxation_and_ground_state": ["The learned potential PET-MAD, first guess at the structure, which DFT may not use (17 atoms): 12 s on 4 vCPUs (Intel Xeon).", "r²SCAN single point, 6 runs (17 atoms): from 8 s (5×5×5 k-mesh, light settings) to 12 s (5×5×5 k-mesh, spin-polarised, light settings) on 4 vCPUs (AMD EPYC), summing to 58 s.", "r²SCAN single point, 3 runs (spin-polarised, light settings): from 9 s to 10 s (both of those: 34 atoms, 54 k-points) on 16 vCPUs (AMD EPYC), summing to 29 s.", "r²SCAN relaxation (17 atoms, 5×5×5 k-mesh, 4 steps): 7 s on 16 vCPUs (AMD EPYC).", "r²SCAN single point with band energies (17 atoms, 6×6×6 k-mesh, bands at 47 k-points): 7 s on 16 vCPUs (AMD EPYC).", "Together these used 16 vCPU-minutes."]}}